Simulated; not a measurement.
{"formula": "Cu2Co3O8", "space_group": "P-1", "property": "refractive index and optical absorption", "method": {"name": "r²SCAN+U by independent particles, moved to HSE06's gap, without excitons, local fields, phonons or spin–orbit coupling", "program": "dft", "known_error": "In our test on pyrite, in which so large a shift was set by d levels, this method put the edge of absorption over 1 eV too high."}, "notes": ["The onsets share the error of HSE06's gap. In our tests on nine magnetic oxides of copper, HSE06's gap was always wider than the measured one, by 1.4 eV on average.", "The remaining notes are on the crystal's structure and ground state.", "r²SCAN binds monovalent Cu in oxides too weakly against divalent Cu and the metal, by about 0.1 eV for each Cu atom in our test against measurement. So it makes Cu₂O unstable against CuO and Cu, though the real one is stable.", "r²SCAN+U can choose the wrong magnetic order, or give one to a crystal that really has none.", "With a U, an order of the d orbitals can distort a crystal far more than it really does."], "caution": "Some of these results are doubtful; see the notes after them.", "structure": {"cell": {"a": 4.845, "b": 5.209, "c": 5.525, "alpha": 107.58, "beta": 90.19, "gamma": 116.66}, "sites": [["Cu", "2i", 0.2174, 0.4428, 0.6276], ["Co", "1a", 0, 0, 0], ["Co", "2i", 0.4742, 0.9672, 0.2456], ["O", "2i", 0.0493, 0.761, 0.1655], ["O", "2i", 0.0827, 0.7744, 0.6937], ["O", "2i", 0.4468, 0.2247, 0.0743], ["O", "2i", 0.4827, 0.2512, 0.553]], "relaxed_in": "r²SCAN+U (U = 2.3 eV on Co)", "starting_structure": "a calculated one from the Alexandria database"}, "values": {"refractive_index_at_long_wavelengths": 3.89, "electronic_permittivity": 15.1, "refractive_index_at_589_nm": 2.95, "refractive_index_at_589_nm_by_polarisation": {"at 27° from b": 2.87, "at 46° from a": 2.98, "at 43° from c": 3.08}, "birefringence_at_long_wavelengths": 0.811, "birefringence_at_589_nm": 0.206, "abbe_number": null, "onset_of_direct_absorption_at_1_per_μm_eV": 0.79, "onset_above_band_gap_eV": 0.01, "onset_of_direct_absorption_at_10_per_μm_eV": 1.12, "direct_absorption_at_589_nm_per_μm": 61, "efficiency_of_an_ideal_solar_cell_0.5_μm_thick_by_direct_absorption_percent": 25.4}, "ground_state": {"method": "r²SCAN+U", "program": "dft", "energy_above_hull_meV_per_atom": 79, "magnetic_order": "antiferromagnetic"}, "notes_on_the_results": {"notes": ["The shift to HSE06's gap, of 0.52 eV, is probably set by d or f levels. It would then be false for the other transitions, and this spectrum far from the real one.", "Every transition is moved up by 0.52 eV, which makes the least direct gap 0.79 eV, as in HSE06. That is also its band gap, to within 0.02 eV.", "The transition across r²SCAN+U's least direct gap is weak: its Kane energy 2|p|²/m is 0.11 eV, as a mean over polarisations. No transition at that point up to 3.0 eV higher has a mean Kane energy of 1 eV.", "Some polarisation reaches 1 per μm at 0.79 eV, and at 1.08 eV all of them do, a spread of 0.28 eV. The first polarisation lies at 20° from b and the last at 22° from a, 86° apart.", "Up to 8 eV, the mean ε₂, smoothed by 0.1 eV, has peaks of 20 at 1.9 eV and 9.0 at 4.4 eV.", "Light of 589 nm lies above the direct gap, so the index there is the real part of a complex one, which we haven't tested and which can change fast with the wavelength. The mean index doesn't rise from 656 nm to 486, where it is 4.30 and 2.40, so it has no Abbe number.", "Sunlight (AM1.5G) offers 55.5 mA/cm² above the band gap of 0.78 eV, of which a film 500 nm thick on a mirror, with no reflection at its front, absorbs 54.8. With only the radiative loss of a perfect absorber with that gap, a film's efficiency would be 25.4%. That is as uncertain as the absorption near the edge.", "The shift exceeds the gap that it corrects, so the strength of the absorption near the edge is uncertain. Where that absorption is strong, the index is uncertain too, even at long wavelengths. In a magnet one shift for all transitions is crude, and those within an ion's own shell, which colour many such crystals, are missing.", "If this gap lies between the filled and the empty d levels of Co, HSE06 may overstate it, since in pyrite it sets such levels over 1 eV farther apart than GW does (Zhang and Jiang, 2021, Front. Chem. 9, 747972). The onsets would then be too high, and the index too low.", "The remaining notes are on the crystal's structure and ground state.", "The crystal's relaxation began in space group C2/m with 13 atoms in the primitive cell, and didn't keep that symmetry.", "One compound that might be among its lowest competing phases, Cu₅Co₁₉O₃₂ (structure by analogy, space group R3m, with 56 atoms in its primitive cell), went uncalculated, so the energy above the hull may be too low.", "Against the structure on which the magnetic orders were first compared, the lowest one's relaxation strains the crystal by up to 15.4% and shifts atoms by up to 0.52 Å.", "The crystal has moments on Cu, which has no U, and in our tests on such compounds so narrow a gap in r²SCAN+U was typically a seventh of HSE06's."]}, "run_times": {"this_property": ["HSE06 single point with band energies, 3 runs (26 atoms, 32 k-points, spin-polarised): from 76 s to 79 s (both of those: bands at 5 k-points) on 16 vCPUs (AMD EPYC), summing to 3.9 min.", "PBEsol+U single point, 6 runs (26 atoms, 12 k-points, spin-polarised): 8 to 13 s each on 4 vCPUs (AMD EPYC), summing to 63 s.", "PBEsol+U search for the lowest filling of the orbitals (26 atoms, 12 k-points, spin-polarised, light settings): 1.7 min on 4 vCPUs (AMD EPYC).", "r²SCAN+U single point with independent-particle optics (26 atoms, 168 k-points, 84-point k-mesh for the optics, 227 bands, k·p interpolation between the k-points, spin-polarised): 2.2 min on 16 vCPUs (AMD EPYC).", "r²SCAN+U single point with independent-particle optics (26 atoms, 168 k-points, 1 k-point for the optics, 59 empty bands, spin-polarised): 3.5 min on 16 vCPUs (AMD EPYC).", "Together these used 2.7 vCPU-hours."]}}